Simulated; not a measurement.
{"formula": "La3O3S", "space_group": "R-3", "property": "lattice thermal conductivity", "of": {"temperature_K": 300}, "method": {"name": "the phonons' Boltzmann equation with three-phonon, four-phonon and isotope scattering, and wave-like tunnelling between branches, on forces from r²SCAN", "program": "The DFT code, phono3py 4.13 and FourPhonon 1.3, with our own scripts for the force constants", "known_error": "In our test of r²SCAN near 300 K on 44 crystals that are bonded in three dimensions, it lay typically 13% above single crystals' measured values and 50% above polycrystals', and one in ten was off by a factor of 2."}, "notes": ["The crystal is taken as perfectly ordered, and any mixing of its elements on one kind of site, as in a solid solution, would usually lower the conductivity, and greatly if their masses differ widely.", "The conductivity is a mean over directions, for the perfect lattice as it is at 0 K, whether or not that survives to this temperature.", "The force constants were fitted to the forces in 100 randomly displaced supercells, with Born charges found by perturbation theory with r²SCAN.", "The strongest bonds set the cubic forces' share, which says little of a loosely held atom.", "The carriers' medians are weighted by the heat that each mode carries, and that of the free path needn't be the product of the other two. These medians follow whichever modes still carry the heat, so more scattering can raise them.", "Branches are counted from the lowest at each wavevector.", "The phonons' mesh has 729 wavevectors, and a listed mode's share of the heat is that of all its equivalent wavevectors together. The modes nearest Γ also stand for the longer waves that the mesh misses, so their shares, and those of the lowest frequencies, depend on the mesh.", "Tunnelling between branches is in the conductivity, and is left out of the shares of the heat and of the medians.", "Wavevectors q are in the reciprocal axes of the conventional cell."], "caution": "The crystal's structure or ground state is in some doubt; see the notes after the results.", "structure": {"cell": {"a": 7.016, "c": 20.788}, "sites": [["La", "18f", 0.0003, 0.3334, 0.26], ["O", "18f", 0.0007, 0.6684, 0.6235], ["S", "6c", 0, 0, 0.1667]], "relaxed_in": "r²SCAN", "starting_structure": "a calculated one from the Alexandria database"}, "values": {"conductivity_W_per_m_K": 8.4, "conductivity_by_axis_W_per_m_K": {"a": 9.5, "b": 9.5, "c": 6.0}, "isotopically_pure_conductivity_W_per_m_K": 8.4, "conductivity_in_100_nm_grains_W_per_m_K": 4.5, "conductivity_by_axis_within_one_100_nm_grain_W_per_m_K": {"a": 5.4, "b": 5.4, "c": 2.8}, "frequency_below_which_heat_is_carried_in_100_nm_grains_cm-1": {"50%": 67, "90%": 130}, "percent_of_heat_by_the_lowest_three_branches_in_100_nm_grains": 70, "lattice_thermal_diffusivity_mm2_per_s": 4.8, "isochoric_heat_capacity_MJ_per_m3_K": 1.75, "heat_carriers": {"median_free_path_nm": 81, "median_speed_km_per_s": 2.6, "median_lifetime_ps": 29, "percent_of_heat_capacity_that_carries_half_the_heat": 1.0}, "frequency_below_which_heat_is_carried_cm-1": {"50%": 52, "90%": 103}, "percent_of_heat_by_frequency_cm-1": {"0 to 20": 5, "20 to 40": 28, "40 to 60": 28, "60 to 80": 16, "80 to 100": 11, "100 to 120": 4, "120 to 140": 3, "over 140": 4}, "percent_of_heat_by_branch": {"1": 32, "2": 20, "3": 31, "4": 2, "5": 3, "6": 1, "7 to 42": 10}, "modes_that_carry_the_most_heat": [{"branch": 3, "at": "q = (1/9, 0, 0)", "equivalent_wavevectors": 6, "frequency_cm-1": 32, "speed_km_per_s": 5.1, "lifetime_ps": 96, "percent_of_heat": 6.7}, {"branch": 1, "at": "q = (1/9, 0, 0)", "equivalent_wavevectors": 6, "frequency_cm-1": 16, "speed_km_per_s": 2.7, "lifetime_ps": 220, "percent_of_heat": 4.1}, {"branch": 3, "at": "q = (0, 0, 1/3)", "equivalent_wavevectors": 2, "frequency_cm-1": 25, "speed_km_per_s": 4.7, "lifetime_ps": 200, "percent_of_heat": 3.6}, {"branch": 3, "at": "q = (1/9, 0, 1/3)", "equivalent_wavevectors": 6, "frequency_cm-1": 41, "speed_km_per_s": 4.8, "lifetime_ps": 52, "percent_of_heat": 2.7}, {"branch": 3, "at": "q = (0, 1/9, 1/3)", "equivalent_wavevectors": 6, "frequency_cm-1": 41, "speed_km_per_s": 4.9, "lifetime_ps": 51, "percent_of_heat": 2.7}, {"branch": 1, "at": "q = (1/9, 0, 1/3)", "equivalent_wavevectors": 6, "frequency_cm-1": 22, "speed_km_per_s": 2.7, "lifetime_ps": 100, "percent_of_heat": 1.7}, {"branch": 1, "at": "q = (2/9, −1/9, 1/3)", "equivalent_wavevectors": 6, "frequency_cm-1": 31, "speed_km_per_s": 2.5, "lifetime_ps": 150, "percent_of_heat": 1.7}, {"branch": 1, "at": "q = (0, 1/9, 1/3)", "equivalent_wavevectors": 6, "frequency_cm-1": 22, "speed_km_per_s": 2.7, "lifetime_ps": 99, "percent_of_heat": 1.6}], "heat_capacity_weighted_anharmonic_linewidth_percent_of_frequency": 1.9, "cubic_forces_at_classical_thermal_displacements_percent_of_harmonic": 16, "four_phonon_percent_of_heat_carrying_phonons_scattering": 3, "tunnelling_percent_of_conductivity": 3}, "ground_state": {"method": "r²SCAN", "program": "dft", "energy_above_hull_meV_per_atom": 20, "magnetic_order": "none"}, "notes_on_the_results": {"notes": ["The conductivity would be 3% higher without four-phonon scattering, and 1% lower in the relaxation-time approximation.", "Our own correction for the longest sound waves, which phono3py's mesh samples poorly, gives 11% of the conductivity.", "The grains' walls are taken to scatter every phonon. The conductivity in grains includes 0.23 W/(m K) of tunnelling, which was calculated again with the walls' scattering added to the modes' widths. The values by axis within one grain include tunnelling.", "By the fitted force constants, the lowest optical mode at Γ is 97 cm⁻¹, moving the atoms mostly perpendicular to c, with 98% of its kinetic energy on La; and the lowest mode of the waves that double the cell, at q = (0, 0, 3/2), is 54 cm⁻¹, moving the atoms mostly perpendicular to c, with 91% of its kinetic energy on La. A mode can be low because its atoms are heavy, so these shares needn't show which atom is held most loosely.", "A separate calculation of its harmonic spectrum, by frozen waves, found no imaginary mode at its own wavevectors.", "The remaining notes are on the crystal's structure and ground state.", "In r²SCAN, a gap as narrow as this crystal's is often half the real one, or less."]}, "run_times": {"this_property": ["Drawing of randomly displaced supercells: 2 s on 4 vCPUs (Intel Xeon).", "r²SCAN single point, 104 runs: from 16 s (42 atoms, 18 k-points) to 1.7 min (70 atoms, 36 k-points) on 16 vCPUs (AMD EPYC), summing to 68 min.", "r²SCAN DFPT permittivity and Born charges with their ground state (14 atoms, 162 k-points, further k-points of its own for the field's response): 78 s on 16 vCPUs (AMD EPYC).", "phono3py and FourPhonon, phonon Boltzmann transport with three-phonon scattering and randomly sampled four-phonon processes, after a fit of force constants to given forces (14 atoms, 729 three-phonon q-points): 7.4 min on 16 vCPUs (AMD EPYC).", "Together these used 21 vCPU-hours."]}}